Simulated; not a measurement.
{"formula": "Rb3Zn2F8", "space_group": "R-3m", "property": "relaxed structure and formation energy", "method": {"name": "r²SCAN", "program": "dft", "known_error": "On oxides and halides in our tests, it missed measured formation enthalpies by 0.07 eV per atom and volumes by 1% on average. Its competing phases and elements may have used any of our builds. Put on one zero, their energies agreed within 0.13 meV per atom in nine of ten, but about one magnetic run in fifty ended in another state."}, "notes": ["A learned potential took the relaxation's first steps, and DFT finished it. No distortion of lower symmetry was looked for, except any that an order of spins or orbitals brings, so the crystal may be unstable against one.", "The hull is built from a list of measured and predicted phases of these elements, in the same method. Most of those were relaxed by a learned potential and then loosely by DFT, which in a few left the potential's cell as it was.", "The states at the Fermi level are averaged over about 0.1 eV.", "A label such as Rb1 counts that element's sites, in the structure's order.", "The formation energy is relative to bcc Rb, hcp Zn and F₂ molecules.", "Our list of phases has no other structure of this formula, so none was compared.", "Without a U, r²SCAN can turn an insulating oxide or halide with moments into a metal.", "r²SCAN can give a metal moments that are too large, or that the real one lacks, and can choose the wrong order."], "caution": "Some of these results are doubtful; see the notes after them.", "structure": {"cell": {"a": 5.945, "c": 22.708}, "sites": [["Rb", "3a", 0, 0, 0], ["Rb", "6c", 0, 0, 0.2025], ["Zn", "6c", 0, 0, 0.4046], ["F", "6c", 0, 0, 0.3229], ["F", "18h", 0.1675, 0.8325, 0.5647]], "relaxed_in": "r²SCAN", "before_relaxation": {"source": "a calculated one from the Alexandria database", "space_group": "R-3m", "cell": {"a": 6.184, "c": 22.77}, "sites": [["Rb", "3a", 0, 0, 0], ["Rb", "6c", 0, 0, 0.2018], ["Zn", "6c", 0, 0, 0.4056], ["F", "6c", 0, 0, 0.3226], ["F", "18h", 0.1659, 0.8341, 0.565]]}}, "values": {"formation_energy_eV_per_atom": -2.536, "energy_above_hull_meV_per_atom": 114, "cohesive_energy_eV_per_atom": 3.48, "band_gap_eV": 0.0, "states_at_fermi_level_per_eV_per_atom": 0.91, "unenhanced_sommerfeld_coefficient_mJ_per_K2_per_mol_of_atoms": 2.14, "density_g_per_cm3": 3.86, "volume_Å3_per_atom": 17.82, "magnetic_order": "ferromagnetic", "kind_of_order_is_decided_in_this_method": false, "net_moment_μB_per_formula_unit": 1.0, "dimensions_of_bonding": 3, "is_polar": false, "nearest_neighbours_Å": {"Zn–F": 1.85, "Rb–F": 2.73}, "neighbours": {"Rb1": "12 F (6 at 2.88 and 6 at 3.44 Å) [distorted RbF₁₂ icosahedron]", "Rb2": "10 F (1 at 2.73, 3 at 2.85 and 6 at 3.04 Å)", "Zn": "4 F (1 at 1.85 and 3 at 1.86 Å) [ZnF₄ tetrahedron]", "F1": "1 Zn at 1.85 Å and 4 Rb (1 at 2.73 and 3 at 3.44 Å)", "F2": "1 Zn at 1.86 Å and 4 Rb (1 at 2.85, 1 at 2.88 and 2 at 3.04 Å)"}, "shortest_distances_of_other_pairs_Å": {"Rb–Zn": 3.69, "Rb–Rb": 3.8}, "lowest_mixture_of_other_formulas": [{"formula": "Rb2ZnF5", "space_group": "P4/mmm", "share_of_atoms": 0.615, "formation_energy_eV_per_atom": -2.545, "structure_is_from": "Alexandria"}, {"formula": "RbZnF3", "space_group": "Pm-3m", "share_of_atoms": 0.385, "formation_energy_eV_per_atom": -2.817, "structure_is_by_analogy": true}], "energy_above_that_mixture_meV_per_atom": 114}, "notes_on_the_results": {"notes": ["The magnetic order is undecided, since a rougher run with opposed spins, which are slight within the atomic spheres, ended near or below parallel spins and wasn't followed up."]}, "run_times": {"relaxation_and_ground_state": ["The learned potential PET-MAD, first guess at the structure, which DFT may not use (13 atoms): 14 s on 4 vCPUs (AMD EPYC).", "r²SCAN single point, 6 runs (13 atoms): from 4 s (49 k-points, spin-polarised) to 10 s (196 k-points, spin-polarised, light settings) on 4 vCPUs (AMD EPYC), summing to 42 s.", "r²SCAN single point, 6 runs: from 5 s (13 atoms, 500 k-points) to 12 s (13 atoms, 500 k-points, spin-polarised) on 16 vCPUs, summing to 47 s.", "r²SCAN relaxation (13 atoms, 196 k-points, spin-polarised, 6 steps): 14 s on 16 vCPUs (Intel Xeon).", "r²SCAN single point with band energies, 2 runs (13 atoms, 500 k-points, spin-polarised): 5 s (bands at 3 k-points) and 31 s (bands at 151 k-points) on 16 vCPUs.", "Together these used 30 vCPU-minutes."]}}